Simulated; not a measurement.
{"formula": "Hf4RuCu", "space_group": "P4/mmm", "property": "relaxed structure and formation energy", "method": {"name": "r²SCAN", "program": "dft", "known_error": "On alloys and other crystals with few anions or none in our tests, it missed measured formation enthalpies by 0.05 eV per atom and volumes by 1.5% on average. Its competing phases and elements may have used any of our builds. Put on one zero, their energies agreed within 0.13 meV per atom in nine of ten, but about one magnetic run in fifty ended in another state."}, "notes": ["A learned potential took the relaxation's first steps, and DFT finished it. No distortion of lower symmetry was looked for, except any that an order of spins or orbitals brings, so the crystal may be unstable against one.", "The values with spin–orbit coupling rest on a further run, with no atom moved. All the others leave it out.", "The hull is built from a list of measured and predicted phases of these elements, in the same method. Most of those were relaxed by a learned potential and then loosely by DFT, which in a few left the potential's cell as it was.", "In our tests the cohesive energies of 22 transition metals missed by 0.4 eV per atom on average, and a compound carries its elements' errors in proportion.", "The states at the Fermi level are averaged over about 0.1 eV.", "A label such as Hf1 counts that element's sites, in the structure's order.", "The formation energy is relative to hcp Hf, hcp Ru and fcc Cu.", "Our list of phases has no other structure of this formula, so none was compared."], "structure": {"cell": {"a": 3.206, "c": 10.831}, "sites": [["Hf", "2g", 0, 0, 0.3411], ["Hf", "2h", 0.5, 0.5, 0.1501], ["Ru", "1a", 0, 0, 0], ["Cu", "1d", 0.5, 0.5, 0.5]], "relaxed_in": "r²SCAN", "before_relaxation": {"source": "a calculated one, made by putting other elements into a structure from the Materials Project or the Crystallography Open Database and relaxing it with the learned potential PET-OMat", "space_group": "P4/mmm", "cell": {"a": 3.214, "c": 10.894}, "sites": [["Hf", "2g", 0, 0, 0.3407], ["Hf", "2h", 0.5, 0.5, 0.1502], ["Ru", "1a", 0, 0, 0], ["Cu", "1d", 0.5, 0.5, 0.5]]}}, "values": {"formation_energy_eV_per_atom": -0.317, "energy_above_hull_meV_per_atom": 48, "cohesive_energy_eV_per_atom": 6.26, "band_gap_eV": 0.0, "states_at_fermi_level_per_eV_per_atom": 0.67, "unenhanced_sommerfeld_coefficient_mJ_per_K2_per_mol_of_atoms": 1.57, "density_g_per_cm3": 13.11, "volume_Å3_per_atom": 18.55, "magnetic_order": "none", "formation_energy_with_spin_orbit_eV_per_atom": -0.322, "band_gap_with_spin_orbit_eV": 0.0, "states_at_fermi_level_with_spin_orbit_per_eV_per_atom": 0.66, "dimensions_of_bonding": 3, "is_polar": false, "nearest_neighbours_Å": {"Hf–Ru": 2.79, "Hf–Cu": 2.85}, "neighbours": {"Hf1": "4 Cu at 2.85 Å and 9 Hf (4 at 3.07, 4 at 3.21 and 1 at 3.44 Å)", "Hf2": "4 Ru at 2.79 Å and 9 Hf (4 at 3.07, 4 at 3.21 and 1 at 3.25 Å)", "Ru": "8 Hf at 2.79 Å and 4 Ru at 3.21 Å [distorted cuboctahedron]", "Cu": "8 Hf at 2.85 Å and 4 Cu at 3.21 Å [distorted cuboctahedron]"}, "lowest_mixture_of_other_formulas": [{"formula": "Hf2Cu", "space_group": "I4/mmm", "share_of_atoms": 0.5, "formation_energy_eV_per_atom": -0.153, "structure_is_from": "the Materials Project"}, {"formula": "HfRu", "space_group": "Pm-3m", "share_of_atoms": 0.333, "formation_energy_eV_per_atom": -0.864, "structure_is_from": "the Materials Project"}, {"formula": "Hf", "share_of_atoms": 0.167}], "energy_above_that_mixture_meV_per_atom": 48}, "notes_on_the_results": {"notes": ["No lower state came from starting with parallel or opposed spins."]}, "run_times": {"relaxation_and_ground_state": ["The learned potential PET-MAD, first guess at the structure, which DFT may not use (6 atoms): 8 s on 4 vCPUs (AMD EPYC).", "r²SCAN single point, 11 runs: from 9 s (6 atoms, 288 k-points, light settings) to 44 s (12 atoms, 144 k-points, spin-polarised, light settings) on 4 vCPUs (AMD EPYC), summing to 3.5 min.", "r²SCAN relaxation (6 atoms, 324 k-points, 5 steps): 19 s on 4 vCPUs (AMD EPYC).", "r²SCAN single point with band energies (6 atoms, 392 k-points, bands at 196 k-points): 24 s on 4 vCPUs (AMD EPYC).", "r²SCAN single point with density of states (6 atoms, 243 k-points, 1,944-point k-mesh for the density of states): 14 s on 4 vCPUs (AMD EPYC).", "r²SCAN+SOC single point with density of states (6 atoms, 243 k-points, 1,944-point k-mesh for the density of states): 23 s on 16 vCPUs (AMD EPYC).", "Together these used 25 vCPU-minutes."]}}